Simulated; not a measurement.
{"formula": "MgAu2O4", "space_group": "I4_1/a", "property": "band gap", "method": {"name": "HSE06, without phonons or spin–orbit coupling, but for the values that name the coupling", "program": "dft", "known_error": "In our one test on a compound with trivalent Cu, Ag or Au, the mixed-valent AgO, HSE06's gap was a few tenths of an eV narrower than the measured one, though it often overstates other metals' gaps between d levels."}, "notes": ["If this gap lies between the filled and the empty d levels of Au, excitations within that shell can absorb light far below it.", "The change that spin–orbit coupling makes to the gap is from HSE06 made self-consistent with it."], "values": {"band_gap_eV": 2.95, "gap_type": "direct", "valence_top_at": "Γ", "conduction_bottom_at": "Γ", "least_direct_gap_eV": 2.95, "band_gap_with_spin_orbit_eV": 2.79, "least_direct_gap_with_spin_orbit_eV": 2.79}, "structure": {"origin_choice": 2, "cell": {"a": 5.697, "c": 10.212}, "sites": [["Mg", "4a", 0, 0.25, 0.125], ["Au", "8d", 0, 0, 0.5], ["O", "16f", 0.1852, 0.0607, 0.3351]], "relaxed_in": "r²SCAN", "starting_structure": "a guess, made by putting other elements into another crystal's structure, and relaxing or resizing it with learned potentials"}, "ground_state": {"method": "r²SCAN", "program": "dft", "energy_above_hull_meV_per_atom": 0, "band_gap_eV": 1.86, "band_gap_with_spin_orbit_eV": 1.71, "magnetic_order": "none"}, "notes_on_the_results": {"notes": ["In hindsight, the test on AgO probably shows no error of HSE06's."]}, "run_times": {"this_property": ["HSE06 single point, 2 runs (14 atoms): 11 s (3×3×3 k-mesh) and 12 s (4×4×4 k-mesh) on 16 vCPUs (AMD EPYC).", "HSE06+SOC single point (14 atoms, 3×3×3 k-mesh): 39 s on 16 vCPUs (AMD EPYC).", "Together these used 17 vCPU-minutes."]}}